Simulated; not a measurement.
{"formula": "Cs2TiSe3", "space_group": "Cmcm", "property": "orbital make-up of the electronic states", "method": {"name": "r²SCAN+rVV10, with Löwdin's projections of the states", "program": "our DFT code", "known_error": "In our tests on 61 crystals, our DFT code and VASP agreed within 0.05 eV on a centre and 1 point on a share nine times in ten, but another choice of orbitals often changes a share by 10 to 60% of itself, and typically moves a centre by 0.1 eV, or by 0.3 for an early metal's d and 0.7 for a metal's p."}, "notes": ["Our DFT code projects the states on free atoms' orbitals, made orthogonal by Löwdin's method, and our own script averages over energy, so counts and shares are approximate.", "A shell's centre is the mean energy of the middle 80% of its filled states, over all its element's atoms, and its marks are the means around their 10% and 90% points. Its count includes its share of the bonds, so a formally empty shell has one too.", "Energies are from the valence-band top, and states are counted down to −17 eV. A shell may have gaps between its marks, so its centre is a mean and needn't be a level. Weight in a distant band can pull a mark far out, and the centre too.", "The shares of the highest filled and the lowest empty state are means over any states that are degenerate with them. Those within 0.3 eV can differ, since a flatter band nearby can outweigh that state.", "The rest of the states lies in shells that aren't named, such as most elements' outer s, or in no orbital, as between the atoms. Most metals' empty p shells aren't projected on, so their neighbours' counts and shares take in part of that weight.", "The empty d shell of Cs isn't projected on, so the other atoms' shares take in part of that weight.", "These states are calculated without spin–orbit coupling, which would split Cs 5p and Se 4p.", "The remaining notes are on the crystal's structure and ground state.", "The gap in r²SCAN+rVV10 is typically 20 to 30% too narrow, by our tests."], "values": {"filled_shells": {"Cs 5p": {"electrons_per_atom": 6.0, "centre_eV": -8.4, "lower_mark_eV": -8.8, "upper_mark_eV": -8.2}, "Ti 3d": {"electrons_per_atom": 2.7, "centre_eV": -2.1, "lower_mark_eV": null, "upper_mark_eV": -1.1}, "Se 4p": {"electrons_per_atom": 4.9, "centre_eV": -1.85, "lower_mark_eV": -3.3, "upper_mark_eV": -0.6}}, "shares_within_0.3_eV_of_the_valence_band_top_percent": {"Se 4p": 85, "Ti 3d": 12, "the rest": 3}, "shares_within_0.3_eV_of_the_conduction_band_bottom_percent": {"Ti 3d": 84, "Se 4p": 9, "the rest": 8}, "shares_of_the_highest_filled_state_percent": {"Se 4p": 84, "Ti 3d": 14, "the rest": 2}, "shares_of_the_lowest_empty_state_percent": {"Ti 3d": 84, "Se 4p": 6, "the rest": 10}}, "structure": {"cell": {"a": 12.816, "b": 9.414, "c": 6.821}, "sites": [["Cs", "8g", 0.1532, 0.1638, 0.25], ["Ti", "4c", 0, 0.5794, 0.25], ["Se", "4c", 0, 0.8296, 0.25], ["Se", "8e", 0.3672, 0, 0]], "relaxed_in": "r²SCAN+rVV10", "starting_structure": "a calculated one from the Alexandria database"}, "ground_state": {"method": "r²SCAN+rVV10", "program": "our DFT code", "energy_above_hull_meV_per_atom": 0, "magnetic_order": "none"}, "notes_on_the_results": {"notes": ["Part of Ti 3d lies far down, among the s bands, which pull its lower mark down to −5.8 eV, so that isn't given as a value.", "The highest energy at which Cs 5p holds most of the states is −8.04 eV, and the next band begins 3.95 eV above that.", "The remaining notes are on the crystal's structure and ground state.", "An estimate puts this formula's other structure higher. It rests on a stored DFT result in our DFT code's r²SCAN, shifted by a fit to the scale of our DFT code's r²SCAN+rVV10. Only the shift depends on a structure that a learned potential relaxed."]}, "run_times": {"this_property": ["Our DFT code, r²SCAN+rVV10 single point with density of states (12 atoms, 4×4×4 k-mesh, 8×8×8 k-mesh for the density of states): 46 s on 16 vCPUs (Intel Xeon)."]}}